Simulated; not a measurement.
{"title": "HF breaking the Si–Si back bond of (*Si)₂SiF₂, on Si(100)-(2×1), with one F on each dimer atom (after 1 F₂)", "sort": "cleavage of a back bond", "process": "chemical etching, by neutral molecules or atoms in a vacuum, with no ions, light or solvent", "equation": "(*Si)₂SiF₂ + HF(g) → (*Si)SiF₃ + *SiH", "notation": "A star marks an atom that is bound to the rest of the solid, a dot a dangling bond, and (g) one molecule or atom in the gas.", "surface": "Si(100)-(2×1), with one F on each dimer atom. The surface had already been through (*Si)₂(*SiF)SiF + F₂(g) → (*Si)₂SiF₂ + *SiF₂. Each earlier step gave the lowest such product that a search found, whatever its barrier.", "molecules": ["HF, hydrogen fluoride"], "series": [{"series": "A molecule breaks one of a surface atom's bonds (the proton's relay: none; the surface: Si(100)-(2×1), with one F on each dimer atom; the site: 1; the bond: to *Si (a back bond); the atom's end groups: F₂; the atom's bonds to the solid: 2; the earlier steps: 1 × F₂)", "what_changes": "the etchant", "here": "HF"}, {"series": "A molecule breaks one of a surface atom's bonds (the etchant: HF; the proton's relay: none; the surface: Si(100)-(2×1), with one F on each dimer atom; the site: 1; the bond: to *Si (a back bond); the atom's end groups: F₂; the atom's bonds to the solid: 2; the earlier steps: 1 × F₂)", "what_changes": "the reacting element", "here": "Si"}, {"series": "A molecule breaks one of a surface atom's bonds (the etchant: HF; the proton's relay: none; the surface: Si(100)-(2×1), with one F on each dimer atom; the site: 1; the atom's end groups: F₂; the atom's bonds to the solid: 2; the earlier steps: 1 × F₂; the kind of bond: one to the solid)", "what_changes": "the atom's replaced neighbours, and where an atom has unlike bonds the one that breaks", "here": "none, bond to *Si (a back bond)"}, {"series": "A molecule breaks one of a surface atom's bonds (the etchant: HF; the proton's relay: none; the atom's end groups: F₂; the atom's bonds to the solid: 2; the earlier steps: 1 × F₂; the kind of bond: one to the solid)", "what_changes": "the surface and its site, and where an atom has unlike bonds the one that breaks", "here": "Si(100)-(2×1), with one F on each dimer atom; site 1; (*Si)₂SiF₂; bond to *Si (a back bond)"}, {"series": "A molecule breaks one of a surface atom's bonds (the etchant: HF; the proton's relay: none; the surface: Si(100)-(2×1), with one F on each dimer atom; the site: 1; the atom's end groups at first: F; the kind of bond: one to the solid; the earlier steps' gas: F₂)", "what_changes": "the number of earlier steps on that atom, and where an atom has unlike bonds the one that breaks", "here": "1, (*Si)₂SiF₂, bond to *Si (a back bond)"}, {"series": "A molecule breaks one of a surface atom's bonds (the etchant: HX; the proton's relay: none; the surface: Si(100)-(2×1), with one X on each dimer atom; the site: 1; the bond: to *Si (a back bond); the atom's end groups: X₂; the atom's bonds to the solid: 2; the earlier steps: 1 × X₂)", "what_changes": "the halogen X", "here": "F"}], "method": {"slab": "The slab was cut from the bulk crystal, with 7 atomic layers and an H-capped back. The lowest 2 layers and their H are held. For this record DFT relaxed all but the 32 held atoms of the slab's 82 (Si₅₆H₁₆F₁₀), in a periodic cell of 10.87 by 10.87 Å at 90° (1.18 nm²) that is 25 Å high.", "dft": "Plane-wave PAW DFT, with a cutoff of 570 eV (around which the plane waves fade out), a 2×2 mesh of k-points shifted from Γ by 0.5 and 0.5 of a step, Gaussian smearing of 0.01 eV and a dipole correction. Each gas is one molecule in a box, at the same cutoff. Structures were converged on r²SCAN+rVV10's own forces, to 0.03 eV/Å unless a doubt says otherwise, by our optimiser, in which a learned potential only chooses the next point. Each energy is then a single point with a search for lower electronic states, magnetic ones included. The values in HSE06-D3(BJ), rev-vdW-DF2, RPBE and ωB97M-V are such single points on r²SCAN+rVV10's structures, and not those methods' own minima or saddles. RPBE has no dispersion term, so can put a state that dispersion binds, as it does a large adsorbed molecule, far too high.", "search": "Paths were searched with the potential PET-MAD (PET-MAD-S 1.6, learned from r²SCAN without spin), with D3(BJ) added. From 2 choices of reacting atoms it relaxed 107 poses with the bonds half made, tried to climb from 13 of them to saddles, and drove the bonds from 10 other starts, and found 21 paths, repeats included. 2 of the lowest paths were then tried in DFT. The record gives one that runs downhill from the gas if there is one, and otherwise the lowest, preferring those without side reactions. Each saddle has a negative curvature in DFT, and was followed down on both sides. A lower path, or another reaction altogether, may exist. Any barrier between the gas and the path's start wasn't searched for in DFT. Beside those counts, a second search from 31 new starts, with another learned potential, offered DFT one further path. The lowest product was also sought by a second search, from new starts.", "clusters": "A value “on a cluster” is the slab's in ωB97M-V, plus the named method's less ωB97M-V's on H13F3Si6, which is cut from each structure around the reacting atoms, with H on its 12 cut bonds. A gas is its own cluster. Those runs are the DFT code's, all-electron and scalar-relativistic, with the functionals in x2c-TZVPPall with added diffuse functions, and with no counterpoise correction. CCSD(T) is on restricted Hartree–Fock orbitals, with a frozen core and frozen natural orbitals, in x2c-TZVPPall, and MP2 adds the step to x2c-QZVPPall with diffuse functions, without extrapolating. Whatever the cluster leaves out, such as most of a molecule's binding by dispersion, stays the hybrid's. As a test of the cut, the change from r²SCAN+rVV10 to ωB97M-V in the barrier differs by 0.02 eV between cluster and slab, or 2% of that value.", "zero_point_terms": "They are harmonic, from the vibrations of 10 atoms at and around the reacting bonds, with all the others held.", "warnings": "The optimiser's points go through the program's interface for dynamics, which can warn of a trajectory's energy whenever the search jumps to an unrelated structure. A real change of electronic state at a given structure shows against its single point, and is then listed as a doubt."}, "known_errors": ["Where 17 saddles from the same search were set against experiments, mostly for small molecules on silicon and metals, r²SCAN+rVV10's energy from the gas was off by 0.38 eV on average (70% of their mean size), and too low in 16. Against seven measured activation energies of eliminations from silanes, halodisilanes and germanes in the gas, r²SCAN+rVV10 with zero-point terms was off by 0.18 eV on average (8%), and missed our mark on the changes between like reactions (0.28 eV off, or about 100% of their mean size). On those molecules ωB97M-V (7%) and CCSD(T) (5%) met our marks. The highest step of one atom's removal didn't predict the measured activation energies of eight whole etches of Si and SiO₂, and missed our mark. Three of those, all by halogens or their atoms, had a stage for which no path to a stable product was found, and the other five were off by 0.8 eV on average (about 80%).", "In a random 44 steps with a whole barrier, a harder search from another seed moved that by a mean 0.04 eV (3%), and lowered no highest saddle by over 0.05 eV, but in two it found only a barrier 0.3 or 0.5 eV (5 or 48%) higher. Of eight with a partial or stray path, it lowered one by 1.05 eV (75% of those barriers' mean). Of 11 with no barrier, it gave a saddle in one. ", "Energies are electronic ones, extrapolated to no smearing, with no zero-point, thermal or entropy terms and no spin–orbit coupling. They hold for this slab and coverage, and the slab's size wasn't varied for this case.", "A surface that earlier steps prepared may not be in its lowest form. "], "reacting_bonds": {"mechanism_searched": "The reacting Si atom gains F, and the Si atom from which it parts gains H.", "site_and_mechanism": "directly", "bonds_to_form": ["Si49–F83", "Si41–H84"], "bonds_to_break": ["F83–H84", "Si49–Si41"]}, "outcome": "One saddle was found on the path.", "values": [{"quantity": "barrier", "definition": "The energy of the saddle less that of the path's start.", "eV": {"r²SCAN+rVV10": 1.38, "CCSD(T) on a cluster": 1.76, "HSE06-D3(BJ)": 1.53, "rev-vdW-DF2": 1.37, "RPBE": 1.39, "ωB97M-V": 1.64}, "agreement": "The slab's 4 methods with dispersion span 0.27 eV, or 20% of r²SCAN+rVV10's value.", "zero_point_term_to_add_eV": {"r²SCAN+rVV10": -0.12}}, {"quantity": "saddle's energy from the gas", "definition": "The energy of the saddle less that of the reactants apart. It's negative where the saddle lies below the gas's level.", "eV": {"r²SCAN+rVV10": 1.01, "CCSD(T) on a cluster": 1.44, "HSE06-D3(BJ)": 1.28, "rev-vdW-DF2": 1.09, "RPBE": 1.46, "ωB97M-V": 1.29}, "agreement": "The slab's 4 methods with dispersion agree on the sign, and span 0.28 eV, or 28% of r²SCAN+rVV10's value. RPBE, without dispersion, has the same sign as r²SCAN+rVV10.", "zero_point_term_to_add_eV": {"r²SCAN+rVV10": -0.05}}, {"quantity": "reverse barrier", "definition": "The energy of the saddle less that of the path's end.", "eV": {"r²SCAN+rVV10": 2.35, "CCSD(T) on a cluster": 2.75, "HSE06-D3(BJ)": 2.36, "rev-vdW-DF2": 2.23, "RPBE": 2.22, "ωB97M-V": 2.64}, "agreement": "The slab's 4 methods with dispersion span 0.41 eV, or 17% of r²SCAN+rVV10's value.", "zero_point_term_to_add_eV": {"r²SCAN+rVV10": -0.09}}, {"quantity": "largest rise", "definition": "Each method's own largest rise from one state to a later one, between the reactants and the products, among the states that it calculated. In r²SCAN+rVV10 it's from the path's start to the saddle.", "eV": {"r²SCAN+rVV10": 1.38, "CCSD(T) on a cluster": 1.76, "HSE06-D3(BJ)": 1.53, "rev-vdW-DF2": 1.37, "RPBE": 1.46, "ωB97M-V": 1.64}, "agreement": "The slab's 4 methods with dispersion span 0.27 eV, or 20% of r²SCAN+rVV10's value.", "zero_point_term_to_add_eV": {"r²SCAN+rVV10": -0.12}}, {"quantity": "adsorption energy", "definition": "The energy of the path's start less that of the reactants apart. It's negative where the gas binds, before it reacts. Only places near the reacting sites were searched.", "eV": {"r²SCAN+rVV10": -0.37, "CCSD(T) on a cluster": -0.32, "HSE06-D3(BJ)": -0.26, "rev-vdW-DF2": -0.28, "RPBE": 0.08, "ωB97M-V": -0.36}, "agreement": "The slab's 4 methods with dispersion agree on the sign, and span 0.11 eV, or 30% of r²SCAN+rVV10's value. RPBE, without dispersion, has the opposite sign to r²SCAN+rVV10.", "zero_point_term_to_add_eV": {"r²SCAN+rVV10": 0.07}}, {"quantity": "reaction energy", "definition": "The energy of the path's end less that of the reactants apart. It's negative where the step releases energy. The product is the minimum in which this path ends, and may not be the lowest.", "eV": {"r²SCAN+rVV10": -1.34, "CCSD(T) on a cluster": -1.31, "HSE06-D3(BJ)": -1.08, "rev-vdW-DF2": -1.15, "RPBE": -0.76, "ωB97M-V": -1.36}, "agreement": "The slab's 4 methods with dispersion agree on the sign, and span 0.28 eV, or 21% of r²SCAN+rVV10's value. RPBE, without dispersion, has the same sign as r²SCAN+rVV10.", "zero_point_term_to_add_eV": {"r²SCAN+rVV10": 0.04}}], "rate_constants": {"about": "log₁₀ of rates in s⁻¹ over one saddle at one site, by harmonic transition-state theory. Each takes its method's energies, and r²SCAN+rVV10's quantum vibrations of the atoms that the zero-point terms cover, with those under 50 cm⁻¹ raised to that. The spread is that of the methods with dispersion. It isn't the whole error, since tunnelling, other paths, anharmonic motion and the other atoms' entropy are left out. None is given where a barrier is too low for the theory, or from a molecule that the method binds by under 3kT. They haven't been checked against measurements, and aren't rates of growth or etching.", "tables": [{"of": "From the gas over the saddle. It's for a free site and an ideal gas at 1 Torr, and holds while adsorbed molecules mostly desorb again. None is given where they would mostly fill the site.", "rates": [{"celsius": 25, "log10_per_second": {"r²SCAN+rVV10": -13.3, "CCSD(T) on a cluster": -20.6, "HSE06-D3(BJ)": -17.8, "rev-vdW-DF2": -14.6, "RPBE": -20.9, "ωB97M-V": -18.0}, "spread_in_decades": 7.3}, {"celsius": 250, "log10_per_second": {"r²SCAN+rVV10": -6.5, "CCSD(T) on a cluster": -10.6, "HSE06-D3(BJ)": -9.0, "rev-vdW-DF2": -7.2, "RPBE": -10.8, "ωB97M-V": -9.1}, "spread_in_decades": 4.1}, {"celsius": 600, "log10_per_second": {"r²SCAN+rVV10": -2.7, "CCSD(T) on a cluster": -5.2, "HSE06-D3(BJ)": -4.3, "rev-vdW-DF2": -3.2, "RPBE": -5.4, "ωB97M-V": -4.3}, "spread_in_decades": 2.5}]}, {"of": "From the path's start over the saddle. The molecule can desorb instead, so this doesn't rank gases by how readily they react.", "rates": [{"celsius": 25, "log10_per_second": {"r²SCAN+rVV10": -9.3, "CCSD(T) on a cluster": -15.6, "HSE06-D3(BJ)": -11.8, "rev-vdW-DF2": -9.0, "RPBE": null, "ωB97M-V": -13.6}, "spread_in_decades": 6.6}, {"celsius": 250, "log10_per_second": {"r²SCAN+rVV10": -0.1, "CCSD(T) on a cluster": -3.7, "HSE06-D3(BJ)": -1.6, "rev-vdW-DF2": 0.0, "RPBE": null, "ωB97M-V": -2.6}, "spread_in_decades": 3.7}, {"celsius": 600, "log10_per_second": {"r²SCAN+rVV10": 4.7, "CCSD(T) on a cluster": 2.6, "HSE06-D3(BJ)": null, "rev-vdW-DF2": null, "RPBE": null, "ωB97M-V": 3.2}}]}, {"of": "Backwards from the path's end over the saddle.", "rates": [{"celsius": 25, "log10_per_second": {"r²SCAN+rVV10": -25.8, "CCSD(T) on a cluster": -32.6, "HSE06-D3(BJ)": -26.0, "rev-vdW-DF2": -23.9, "RPBE": -23.7, "ωB97M-V": -30.8}, "spread_in_decades": 8.7}, {"celsius": 250, "log10_per_second": {"r²SCAN+rVV10": -9.2, "CCSD(T) on a cluster": -13.1, "HSE06-D3(BJ)": -9.3, "rev-vdW-DF2": -8.1, "RPBE": -8.0, "ωB97M-V": -12.1}, "spread_in_decades": 5.0}, {"celsius": 600, "log10_per_second": {"r²SCAN+rVV10": -0.4, "CCSD(T) on a cluster": -2.7, "HSE06-D3(BJ)": -0.4, "rev-vdW-DF2": 0.3, "RPBE": 0.4, "ωB97M-V": -2.1}, "spread_in_decades": 3.0}]}]}, "notes": ["A separate search over sites and conformers found no product of this equation alone that lies more than 0.05 eV below this path's."], "states": {"about": "All of these are r²SCAN+rVV10's, unless a key names another method. An atom's number is its place in the cell, and a bonded neighbour is any atom within about 1.3 times the sum of the covalent radii, which at a saddle can be a mere contact. Energies count from the surface before the step, with any arriving gas far away. An imaginary wavenumber is from DFT's curvature along a direction that the optimiser's model gave, so its size is a lower limit. Stiff vibrations are the harmonic ones above 1300 cm⁻¹, of the atoms around the reacting bonds alone. Bader's charges are left out where their basins were doubtful, and on a slab with covalent bonds between like atoms, where their signs can mislead. Löwdin's are on another scale, and are too positive by the electrons that their orbitals miss, as their mean shows. A slab's gap and edges are those of the whole thin slab at its k-points, surface states and underside included, so they aren't the material's own. Those points omit Γ, so they can overstate even the slab's gap, and serve only to compare states. Where a molecule has no bound empty level, its LUMO is a state of its box. The dipole is the whole cell's, and is positive where its positive end is on top.", "in_order": [{"state": "the surface before the step", "is": "a minimum", "lengths_Å": {"Si49–Si41": 2.35}, "bonded_neighbours_Å": {"Si41": "Si49 2.35, Si37 2.35, Si50 2.36, Si34 2.37", "Si49": "F81 1.58, F73 1.60, Si48 2.35, Si41 2.35"}, "loewdin_charges_e": {"Si41": -0.11, "Si49": 1.25, "mean of all atoms": 0.04}, "gap_eV": {"r²SCAN+rVV10": 1.44, "HSE06-D3(BJ)": 1.9}, "band_edges_from_the_vacuum_eV": {"r²SCAN+rVV10": {"highest_filled": -6.73, "lowest_empty": -5.29}, "HSE06-D3(BJ)": {"highest_filled": -7.11, "lowest_empty": -5.21}}, "dipole_e_Å": -1.02}, {"state": "the arriving gas", "is": "a molecule of HF", "lengths_Å": {"F83–H84": 0.92}, "stiff_vibrations_per_cm": [4095], "bonded_neighbours_Å": {"F83": "H84 0.92", "H84": "F83 0.92"}, "loewdin_charges_e": {"F83": -0.46, "H84": 0.53, "mean of all atoms": 0.04}, "homo_lumo_gap_eV": {"r²SCAN+rVV10": 9.73, "HSE06-D3(BJ)": 10.74}}, {"state": "the path's start", "is": "a minimum", "energy_eV": -0.37, "lengths_Å": {"Si49–F83": 3.08, "Si41–H84": 3.37, "F83–H84": 0.93, "Si49–Si41": 2.35}, "stiff_vibrations_per_cm": [3857], "bonded_neighbours_Å": {"Si41": "Si49 2.35, Si50 2.36, Si37 2.36, Si34 2.37", "Si49": "F81 1.58, F73 1.60, Si48 2.35, Si41 2.35", "F83": "H84 0.93", "H84": "F83 0.93"}, "loewdin_charges_e": {"Si41": -0.08, "Si49": 1.25, "F83": -0.45, "H84": 0.51, "mean of all atoms": 0.04}, "gap_eV": {"r²SCAN+rVV10": 1.44, "HSE06-D3(BJ)": 1.9}, "dipole_e_Å": -0.89}, {"state": "the saddle", "is": "a saddle", "energy_eV": 1.01, "lengths_Å": {"Si49–F83": 1.82, "Si41–H84": 1.87, "F83–H84": 1.1, "Si49–Si41": 2.78}, "angles_deg": {"H84–F83–Si49": 85, "Si41–Si49–F83": 75, "F83–H84–Si41": 154, "Si49–Si41–H84": 47}, "imaginary_wavenumber_per_cm": 662, "stiff_vibrations_per_cm": [1558], "bonded_neighbours_Å": {"Si41": "H84 1.87, Si37 2.35, Si34 2.37, Si50 2.38, Si49 2.78", "Si49": "F81 1.59, F73 1.60, F83 1.82, Si48 2.38, Si41 2.78", "F83": "H84 1.10, Si49 1.82", "H84": "F83 1.10, Si41 1.87"}, "loewdin_charges_e": {"Si41": -0.18, "Si49": 1.45, "F83": -0.35, "H84": 0.34, "mean of all atoms": 0.04}, "gap_eV": {"r²SCAN+rVV10": 1.26, "HSE06-D3(BJ)": 1.7}, "dipole_e_Å": -1.0}, {"state": "the path's end", "is": "a minimum", "energy_eV": -1.34, "lengths_Å": {"Si49–F83": 1.59, "Si41–H84": 1.49, "F83–H84": 2.38, "Si49–Si41": 3.77}, "stiff_vibrations_per_cm": [2182], "bonded_neighbours_Å": {"Si41": "H84 1.49, Si37 2.33, Si50 2.33, Si34 2.36", "Si49": "F81 1.57, F73 1.58, F83 1.59, Si48 2.34", "F83": "Si49 1.59", "H84": "Si41 1.49"}, "loewdin_charges_e": {"Si41": 0.12, "Si49": 1.69, "F83": -0.47, "H84": -0.08, "mean of all atoms": 0.04}, "gap_eV": {"r²SCAN+rVV10": 1.57, "HSE06-D3(BJ)": 2.03}, "dipole_e_Å": -1.03}]}, "structures": {"about": "Positions in Å of the reacting groups and the atoms that hold them, with the vacuum along +z. The minima and saddles are r²SCAN+rVV10's. The slab is periodic in its plane, so two bonded atoms may be printed a cell apart.", "the path's start": "Si34 2.73 8.19 12.46; Si37 5.39 5.41 12.30; Si41 4.13 6.78 13.75; Si48 1.39 4.00 13.71; Si49 2.53 5.59 15.00; Si50 5.98 7.65 14.92; F73 1.32 6.59 15.32; F81 3.04 5.13 16.43; F83 3.05 8.37 16.24; H84 3.87 8.42 16.69", "the saddle": "Si34 2.72 8.16 12.48; Si37 5.41 5.41 12.32; Si41 4.09 6.71 13.77; Si48 1.38 4.01 13.74; Si49 2.34 5.36 15.45; Si50 5.97 7.68 14.86; F73 1.35 6.61 15.53; F81 1.95 4.41 16.67; F83 3.58 6.11 16.55; H84 4.02 6.49 15.62", "the path's end": "Si34 2.71 8.13 12.45; Si37 5.49 5.43 12.22; Si41 4.20 6.74 13.65; Si48 1.27 3.99 13.79; Si49 1.43 5.27 15.74; Si50 5.93 7.64 14.93; F73 -0.08 5.31 16.21; F81 2.29 4.70 16.92; F83 1.81 6.80 15.57; H84 3.55 5.65 14.43"}, "run_times": ["search for the lowest product with the learned potential PET-MAD and D3(BJ), 2 runs (82 to 84 atoms): 240 to 282 s each on 16 vCPUs (AMD EPYC).", "r²SCAN+rVV10 relaxation, with the learned potential PET-MAD choosing the steps, 7 runs (80 to 84 atoms): 31 to 132 s each on 16 vCPUs (AMD EPYC).", "r²SCAN+rVV10 single point, with a search for lower electronic states, 10 runs (80 to 84 atoms): 46 to 96 s each on 16 vCPUs (AMD EPYC).", "r²SCAN+rVV10 relaxation of a molecule in the DFT code, with the learned potential PET-MAD choosing the steps, 2 runs (2 atoms): 11 to 16 s each on 8 vCPUs (AMD EPYC).", "r²SCAN+rVV10 single point of a molecule in the DFT code, with a search for lower electronic states, 2 runs (2 atoms): 17 to 18 s each on 8 vCPUs (AMD EPYC).", "relaxations with the learned potential PET-MAD and D3(BJ) (82 atoms): 104 s on 8 vCPUs (Intel Xeon).", "search for the step's paths with the learned potential PET-MAD and D3(BJ) (84 atoms): 651 s on 16 vCPUs (AMD EPYC).", "starts for a second search with the learned potential PET-MAD and D3(BJ) (84 atoms): 299 s on 8 vCPUs (AMD EPYC).", "searches for saddles and their ends with a learned potential, and not DFT (84 atoms): 38 s on one shared H100.", "single points on a second search's paths with the learned potential PET-MAD and D3(BJ) (84 atoms): 37 s on 4 vCPUs (AMD EPYC).", "r²SCAN+rVV10 search for saddles and their ends in the DFT code, with the learned potential PET-MAD choosing the steps (84 atoms): 581 s on 16 vCPUs (AMD EPYC).", "first guesses at the step's saddles with the learned potential PET-MAD and D3(BJ) (84 atoms): 228 s on 16 vCPUs (Intel Xeon).", "relaxations with a learned potential, and not DFT (84 atoms): 60 s on one shared H100.", "checks of the proposed structures with the learned potential PET-MAD and D3(BJ) (84 atoms): 14 s on 8 vCPUs (Intel Xeon).", "rev-vdW-DF2 single point of a molecule in the DFT code, with a search for lower electronic states (2 atoms): 9 s on 8 vCPUs (AMD EPYC).", "RPBE single point of a molecule in the DFT code, with a search for lower electronic states (2 atoms): 6 s on 8 vCPUs (AMD EPYC).", "HSE06-D3(BJ) single point of a molecule in the DFT code, with a search for lower electronic states (2 atoms): 12 s on 8 vCPUs (AMD EPYC).", "ωB97M-V single point of a molecule in the DFT code, with a search for lower electronic states (2 atoms): 30 s on 8 vCPUs (AMD EPYC).", "rev-vdW-DF2 single point, with a search for lower electronic states (82 atoms): 32 s on 16 vCPUs (AMD EPYC).", "RPBE single point, with a search for lower electronic states (82 atoms): 34 s on 16 vCPUs (AMD EPYC).", "HSE06-D3(BJ) single point, with a search for lower electronic states (82 atoms): 24 s on one H200.", "ωB97M-V single point, with a search for lower electronic states (82 atoms): 46 s on one H200.", "rev-vdW-DF2 single points on 3 structures in the DFT code, with a search for lower electronic states (84 atoms): 190 s on 16 vCPUs (Intel Xeon).", "RPBE single points on 3 structures in the DFT code, with a search for lower electronic states (84 atoms): 120 s on 16 vCPUs (AMD EPYC).", "HSE06-D3(BJ) single points on 3 structures in the DFT code, with a search for lower electronic states (84 atoms): 41 s on one H200.", "ωB97M-V single points on 3 structures in the DFT code, with a search for lower electronic states (84 atoms): 111 s on one H200.", "r²SCAN+rVV10 force constants by finite differences in the DFT code, 4 runs (82 to 84 atoms): 300 to 1,320 s each on 16 vCPUs (AMD EPYC, Intel Xeon).", "r²SCAN+rVV10 force constants by finite differences in the DFT code (2 atoms): 25 s on 8 vCPUs (AMD EPYC).", "single points of a molecule or a capped cluster in HSE06-D3(BJ), ωB97M-V, r²SCAN+rVV10, in a triple-zeta basis, in the DFT code, 5 runs (2 to 22 atoms): 3 to 29 s each on 8 vCPUs (AMD EPYC).", "CCSD(T) of a molecule or a capped cluster in a triple-zeta basis, with MP2 in a quadruple-zeta one, in the DFT code, 4 runs (20 to 22 atoms): 152 to 186 s each on 16 vCPUs (AMD EPYC, Intel Xeon).", "CCSD(T) of a molecule or a capped cluster in a triple-zeta basis, with MP2 in a quadruple-zeta one, in the DFT code (2 atoms): 4 s on 8 vCPUs (AMD EPYC)."]}